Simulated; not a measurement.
{"formula": "Pd8Al21", "space_group": "I4_1/a", "property": "surface energy and work function", "of": {"face": "(1 1 0)", "terminations": ["2 Al (out of 3 Al), with Pd at 0.21 Å beneath it as cut", "Al (out of 3 Al), with Al at 0.20 Å and Pd at 0.47 Å beneath it as cut"]}, "method": {"name": "r²SCAN on a slab", "program": "dft", "known_error": "In our r²SCAN tests, work functions were 0.2 eV too low on average and up to 0.7 (37 faces of 16 crystals), and five elements' mean surface energies within 21% of measurement; compounds' are untested."}, "notes": ["The surface stress is rough: in our test on one face of a metal, it went from 0.8 to 1.9 N/m with the mesh and the thickness.", "The cut shares one plane's atoms unevenly between the two sides, and a face that ends in a whole plane can have very different values.", "The cut breaks 28.6 Al–Al (2.70 to 3.25 Å) and 22.4 Pd–Al (2.54 to 3.07 Å) bonds per nm², for the two new faces together.", "The slab's two sides differ, so its energy and stress are their means, and any pair of numbers is in the order of the terminations.", "The slab is bare and stoichiometric. A learned potential (PET-OMat) chose its cut and starting positions, from which r²SCAN relaxed it, with its middle held. A reconstruction may have been missed, and no other thickness was tried."], "values": {"mean_surface_energy_J_per_m2": 1.42, "work_function_eV": [4.43, 4.51], "mean_tensile_surface_stress_averaged_over_directions_N_per_m": 1.4, "outer_atoms_move_out_from_slab_middle_A": [{"Al": {"least": -0.4, "greatest": -0.12}}, {"Al": -0.3}]}, "structure": {"origin_choice": 2, "cell": {"a": 12.979, "c": 10.684}, "sites": [["Pd", "16f", 0.0933, 0.1195, 0.9694], ["Pd", "16f", 0.0999, 0.4635, 0.6688], ["Al", "4a", 0, 0.25, 0.125], ["Al", "16f", 0.0088, 0.4679, 0.145], ["Al", "16f", 0.054, 0.1608, 0.7249], ["Al", "16f", 0.0711, 0.1565, 0.3524], ["Al", "16f", 0.0865, 0.498, 0.4267], ["Al", "16f", 0.2105, 0.032, 0.1493]], "relaxed_in": "r²SCAN", "starting_structure": "a calculated one from the Materials Project", "slab": {"atoms": 116, "thickness_A": 18.4, "surface_cell": {"a": 10.62, "b": 10.62, "gamma": 119.6}}}, "ground_state": {"method": "r²SCAN", "program": "dft", "energy_above_hull_meV_per_atom": 0, "magnetic_order": "none"}, "notes_on_the_results": {"notes": ["Another cut of this face gives 1.39 J/m², as the mean of its two sides."]}, "run_times": {"this_property": ["The learned potential PET-OMat, first guess at the structure, which DFT may not use (58 atoms): 13 s on 4 vCPUs (Intel Xeon).", "The learned potential PET-OMat, screening and relaxations of candidate slabs, 8 runs: from 7 s (at most 112 atoms) to 13 min (at most 200 atoms, 12 faces) on 16 vCPUs, summing to 19 min.", "r²SCAN relaxation in a fixed cell, 7 runs (116 atoms, cell with vacuum): from 2.2 min (16 k-points, 5 steps) to 4.0 min (16 k-points, 6 steps) on 16 vCPUs (AMD EPYC), summing to 21 min.", "r²SCAN single point, 10 runs: from 1.9 min (58 atoms, 288 k-points) to 4.9 min (116 atoms, 36 k-points, cell with vacuum) on 16 vCPUs (AMD EPYC), summing to 32 min.", "Together these used 19 vCPU-hours.", "These runs were for 7 cuts of its faces together."]}}